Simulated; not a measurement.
{"formula": "Rb2Hg(CO3)2", "space_group": "C2/m", "property": "relaxed structure and formation energy", "method": {"name": "r²SCAN", "program": "dft", "known_error": "On oxides and halides in our tests, it missed measured formation enthalpies by 0.07 eV per atom and volumes by 1% on average. Its competing phases and elements may have used any of our builds. Put on one zero, their energies agreed within 0.13 meV per atom in nine of ten, but about one magnetic run in fifty ended in another state."}, "notes": ["A learned potential took the relaxation's first steps, and DFT finished it. No distortion of lower symmetry was looked for, except any that an order of spins or orbitals brings, so the crystal may be unstable against one.", "The values with spin–orbit coupling rest on a further run, with no atom moved. All the others leave it out.", "The hull is built from a list of measured and predicted phases of these elements, in the same method. Most of those were relaxed by a learned potential and then loosely by DFT, which in a few left the potential's cell as it was.", "A label such as O1 counts that element's sites, in the structure's order.", "Our list of phases has no other structure of this formula, so none was compared.", "The gap in r²SCAN is typically 20 to 30% too narrow, by our tests."], "values": {"formation_energy_eV_per_atom": -1.494, "energy_above_hull_meV_per_atom": 15, "cohesive_energy_eV_per_atom": 4.61, "band_gap_eV": 1.43, "gap_is_direct": false, "least_direct_gap_eV": 1.49, "density_g_per_cm3": 4.55, "volume_Å3_per_atom": 16.29, "magnetic_order": "none", "formation_energy_with_spin_orbit_eV_per_atom": -1.491, "band_gap_with_spin_orbit_eV": 1.42, "least_direct_gap_with_spin_orbit_eV": 1.47, "dimensions_of_bonding": 3, "is_polar": false, "nearest_neighbours_Å": {"C–O": 1.26, "Hg–O": 2.27, "Rb–O": 2.84}, "neighbours": {"Rb": "9 O at 2.84 to 3.23 Å", "Hg": "4 O at 2.27 Å [HgO₄ square, angles 81 to 99°]", "C": "3 O (1 at 1.26 and 2 at 1.31 Å)", "O1": "1 C at 1.26 Å and 3 Rb (1 at 2.84 and 2 at 3.08 Å)", "O2": "1 C at 1.31 Å, 1 Hg at 2.27 Å (C–O–Hg 112°) and 3 Rb (1 at 2.93, 1 at 2.96 and 1 at 3.23 Å)"}, "shortest_distances_of_other_pairs_Å": {"Rb–C": 3.39, "Rb–Hg": 3.54, "Rb–Rb": 3.93}, "lowest_mixture_of_other_formulas": [{"formula": "Rb2C2O5", "space_group": "P2_1", "share_of_atoms": 0.818, "formation_energy_eV_per_atom": -1.755, "structure_is_from": "our own calculations"}, {"formula": "HgO", "space_group": "Pnma", "share_of_atoms": 0.182, "formation_energy_eV_per_atom": -0.403, "structure_is_from": "the Materials Project"}], "energy_above_that_mixture_meV_per_atom": 15}, "structure": {"cell": {"a": 11.205, "b": 5.174, "c": 6.758, "beta": 113.81}, "sites": [["Rb", "4i", 0.1874, 0, 0.6854], ["Hg", "2a", 0, 0, 0], ["C", "4i", 0.4922, 0, 0.223], ["O", "4i", 0.3703, 0, 0.123], ["O", "8j", 0.0596, 0.2852, 0.2792]], "relaxed_in": "r²SCAN", "before_relaxation": {"source": "a calculated one from the Alexandria database", "space_group": "C2/m", "cell": {"a": 11.682, "b": 5.273, "c": 6.926, "beta": 115.83}, "sites": [["Rb", "4i", 0.19, 0, 0.689], ["Hg", "2a", 0, 0, 0], ["C", "4i", 0.4951, 0, 0.2256], ["O", "4i", 0.3747, 0, 0.1355], ["O", "8j", 0.0628, 0.2876, 0.2779]]}}, "notes_on_the_results": {"notes": ["Through its 4 O, Hg shares corners with 4 C. Through its 3 O, C shares corners with 2 Hg. That count leaves out Rb.", "The formation energy is relative to bcc Rb, solid Hg, graphite and O₂ molecules.", "No moments survive from a start with parallel spins.", "The band gap is indirect, from the zone-boundary point k = (1, 0, 0) to Γ. The least direct gap lies at the zone-boundary point k = (1, 0, 0). Here k is in the reciprocal axes of the conventional cell."]}, "run_times": {"relaxation_and_ground_state": ["The learned potential PET-MAD, first guess at the structure, which DFT may not use (11 atoms): 13 s on 4 vCPUs (AMD EPYC).", "r²SCAN single point, 3 runs (11 atoms): from 7 s (36 k-points) to 20 s (245 k-points) on 4 vCPUs (Intel Xeon), summing to 41 s.", "r²SCAN relaxation (11 atoms, 60 k-points, 7 steps): 19 s on 4 vCPUs (Intel Xeon).", "r²SCAN single point with band energies, 2 runs (11 atoms, 60 k-points): 9 s (bands at 10 k-points) and 19 s (bands at 87 k-points) on 4 vCPUs (Intel Xeon).", "r²SCAN+SOC single point with band energies (11 atoms, 36 k-points, bands at 12 k-points): 6 s on 16 vCPUs (Intel Xeon).", "Together these used 8.3 vCPU-minutes."]}}